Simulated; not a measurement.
{"formula": "Y2NiRuO6", "space_group": "P2_1/c", "property": "phonon spectrum", "method": {"name": "harmonic phonons by finite displacements in r²SCAN+U", "program": "The DFT code for the forces and phonopy 4.13 for the interpolation, with our own scripts for the force constants and sums", "known_error": "In our tests of r²SCAN on magnetic insulators, mostly with a U, the highest optical frequency at Γ, without any longitudinal shift, was typically 1% from the measured one and at worst 35% (17 crystals), and the entropy, which lacks the spins' part, up to 22% too low (4)."}, "notes": ["The force constants are from frozen waves at 8 distinct wavevectors, on a superlattice that is at least 10 Å across.", "The LO–TO splitting is from Born charges and ε∞ found by perturbation theory with PBEsol+U, on the crystal as relaxed in PBEsol+U, with a U of 6.2 eV on Ni and 3.5 eV on Ru, so the longitudinal modes and the highest frequency are less sure than the rest.", "The optical frequencies at Γ are without the shift of the longitudinal modes.", "The sums over the modes are given whether or not the crystal survives to each temperature, and leave out anharmonicity, thermal expansion and the spins' part.", "The forces are those of its calculated ferrimagnetic order at 0 K.", "An instability between the calculated wavevectors could be missed, as could a weak one to a uniform strain.", "The Debye temperature is that of a Debye spectrum with the same mean frequency, and can lie far from the usual one, which rests on the sound waves.", "The dispersion's lines are in the reciprocal axes of the conventional cell, and run from Γ up to the wave that doubles the primitive cell. A point with * is interpolated, which is least sure for the lowest branches, and can make a real mode imaginary. At ζ = 0 the longitudinal modes have their shift for that direction.", "Wavevectors q are in the reciprocal axes of the conventional cell.", "The remaining notes are on the crystal's structure and ground state.", "r²SCAN+U can choose the wrong magnetic order, or give one to a crystal that really has none."], "caution": "The crystal's structure or ground state is in some doubt; see the notes after the results.", "values": {"has_imaginary_modes": false, "highest_frequency_cm-1": 687, "optical_frequencies_at_gamma_cm-1": [89, 130, 136, 144, 147, 157, 158, 163, 165, 173, 176, 179, 184, 209, 222, 238, 244, 249, 253, 265, 270, 270, 272, 279, 286, 306, 311, 320, 320, 330, 343, 359, 375, 391, 409, 413, 438, 438, 452, 456, 458, 467, 480, 486, 489, 511, 516, 535, 545, 549, 551, 559, 574, 603, 612, 647, 665], "highest_longitudinal_frequency_at_gamma_cm-1": 687, "frequencies_at_zone_boundary_cm-1": {"q = (0, 0, 1/2)": [65, 65, 83, 83, 120, 120, 137, 137, 148, 148, 172, 172, 180, 180, 193, 193, 222, 222, 225, 225, 248, 248, 265, 265, 272, 272, 288, 288, 316, 316, 327, 327, 351, 351, 370, 370, 387, 387, 424, 424, 457, 457, 458, 458, 484, 484, 489, 489, 527, 527, 537, 537, 546, 546, 557, 557, 654, 654, 662, 662], "q = (1/2, 0, 1/2)": [86, 86, 100, 100, 113, 113, 127, 127, 155, 155, 168, 168, 186, 186, 202, 202, 204, 204, 222, 222, 249, 249, 250, 250, 270, 270, 283, 283, 304, 304, 311, 311, 363, 363, 381, 381, 389, 389, 424, 424, 444, 444, 469, 469, 478, 478, 489, 489, 512, 512, 534, 534, 569, 569, 584, 584, 630, 630, 663, 663], "q = (0, 1/2, 0)": [92, 92, 97, 97, 132, 132, 144, 144, 148, 148, 161, 161, 175, 175, 202, 202, 205, 205, 226, 226, 233, 233, 236, 236, 263, 263, 287, 287, 301, 301, 328, 328, 354, 354, 385, 385, 394, 394, 429, 429, 452, 452, 457, 457, 481, 481, 488, 488, 512, 512, 536, 536, 565, 565, 585, 585, 637, 637, 662, 662], "q = (0, 1/2, 1/2)": [93, 93, 95, 95, 116, 116, 128, 128, 162, 162, 170, 170, 203, 203, 204, 204, 218, 218, 224, 224, 228, 228, 241, 241, 248, 248, 267, 267, 310, 310, 349, 349, 350, 350, 374, 374, 405, 405, 421, 421, 447, 447, 453, 453, 482, 482, 507, 507, 524, 524, 524, 524, 533, 533, 572, 572, 656, 656, 670, 670], "q = (1/2, 1/2, 1/2)": [101, 101, 110, 110, 121, 121, 125, 125, 144, 144, 160, 160, 185, 185, 191, 191, 198, 198, 220, 220, 226, 226, 243, 243, 253, 253, 286, 286, 321, 321, 326, 326, 369, 369, 386, 386, 392, 392, 424, 424, 428, 428, 470, 470, 480, 480, 486, 486, 524, 524, 539, 539, 560, 560, 598, 598, 617, 617, 656, 656], "q = (1/2, 1/2, 0)": [101, 101, 109, 109, 114, 114, 123, 123, 153, 153, 165, 165, 178, 178, 188, 188, 206, 206, 223, 223, 233, 233, 242, 242, 252, 252, 270, 270, 332, 332, 348, 348, 357, 357, 368, 368, 411, 411, 419, 419, 434, 434, 464, 464, 472, 472, 496, 496, 512, 512, 537, 537, 565, 565, 574, 574, 644, 644, 658, 658], "q = (1/2, 0, 0)": [104, 106, 110, 114, 114, 122, 130, 135, 136, 138, 142, 153, 201, 202, 211, 213, 213, 219, 224, 226, 231, 235, 235, 240, 244, 270, 277, 293, 295, 313, 328, 334, 353, 355, 372, 383, 407, 407, 410, 422, 445, 452, 456, 465, 475, 480, 501, 502, 514, 519, 525, 530, 538, 554, 571, 577, 655, 655, 663, 664]}, "dispersion_cm-1": {"(ζ, 0, 0)": {"ζ = 0": [0, 0, 0, 89, 130, 136, 144, 147, 157, 158, 163, 165, 173, 179, 179, 200, 209, 222, 238, 244, 252, 262, 265, 270, 272, 278, 279, 286, 311, 318, 320, 326, 330, 343, 359, 375, 392, 409, 413, 438, 438, 456, 457, 467, 480, 486, 489, 508, 516, 522, 535, 545, 549, 559, 569, 603, 612, 643, 647, 665], "ζ = 1/4*": [66, 69, 103, 113, 117, 119, 125, 142, 142, 146, 160, 175, 176, 187, 187, 192, 206, 220, 228, 238, 244, 246, 259, 261, 262, 277, 281, 282, 307, 308, 322, 325, 353, 358, 366, 373, 386, 409, 418, 429, 448, 448, 462, 469, 472, 484, 495, 505, 513, 521, 524, 532, 552, 568, 569, 573, 640, 643, 657, 665], "ζ = 1/2": [104, 106, 110, 114, 114, 122, 130, 135, 136, 138, 142, 153, 201, 202, 211, 213, 213, 219, 224, 226, 231, 235, 235, 240, 244, 270, 277, 293, 295, 313, 328, 334, 353, 355, 372, 383, 407, 407, 410, 422, 445, 452, 456, 465, 475, 480, 501, 502, 514, 519, 525, 530, 538, 554, 571, 577, 655, 655, 663, 664]}, "(0, ζ, 0)": {"ζ = 0": [0, 0, 0, 89, 130, 137, 144, 147, 157, 158, 163, 165, 173, 176, 179, 184, 213, 222, 240, 245, 249, 253, 265, 270, 270, 278, 286, 290, 306, 311, 320, 320, 330, 343, 359, 391, 403, 409, 425, 438, 438, 452, 457, 467, 475, 480, 486, 498, 511, 516, 545, 549, 551, 559, 574, 597, 612, 647, 664, 665], "ζ = 1/4*": [50, 55, 95, 100, 124, 135, 138, 143, 147, 151, 164, 168, 170, 180, 188, 195, 205, 207, 230, 239, 244, 248, 249, 255, 265, 278, 282, 293, 298, 307, 326, 327, 343, 347, 368, 392, 392, 410, 421, 436, 449, 454, 458, 461, 476, 481, 483, 500, 513, 520, 531, 534, 563, 564, 577, 595, 622, 652, 653, 667], "ζ = 1/2": [92, 92, 97, 97, 132, 132, 144, 144, 148, 148, 161, 161, 175, 175, 202, 202, 205, 205, 226, 226, 233, 233, 236, 236, 263, 263, 287, 287, 301, 301, 328, 328, 354, 354, 385, 385, 394, 394, 429, 429, 452, 452, 457, 457, 481, 481, 488, 488, 512, 512, 536, 536, 565, 565, 585, 585, 637, 637, 662, 662]}, "(0, 0, ζ)": {"ζ = 0": [0, 0, 0, 89, 130, 136, 144, 148, 157, 158, 163, 166, 173, 179, 184, 202, 209, 222, 238, 244, 249, 258, 265, 270, 272, 279, 286, 300, 309, 311, 320, 330, 333, 343, 359, 375, 392, 409, 413, 438, 444, 456, 457, 467, 480, 486, 486, 489, 515, 520, 535, 545, 549, 551, 559, 603, 612, 647, 665, 679], "ζ = 1/4*": [33, 42, 70, 89, 120, 124, 130, 148, 156, 159, 166, 170, 176, 181, 188, 205, 210, 214, 231, 244, 246, 255, 265, 265, 273, 279, 279, 299, 315, 320, 321, 324, 340, 349, 365, 375, 384, 403, 417, 431, 450, 456, 457, 465, 483, 485, 488, 489, 518, 524, 533, 543, 545, 554, 558, 572, 639, 649, 662, 675], "ζ = 1/2": [65, 65, 83, 83, 120, 120, 137, 137, 148, 148, 172, 172, 180, 180, 193, 193, 222, 222, 225, 225, 248, 248, 265, 265, 272, 272, 288, 288, 316, 316, 327, 327, 351, 351, 370, 370, 387, 387, 424, 424, 457, 457, 458, 458, 484, 484, 489, 489, 527, 527, 537, 537, 546, 546, 557, 557, 654, 654, 662, 662]}}, "density_of_states": {"bin_width_cm-1": 40, "percent_of_modes": [0, 1, 7, 9, 9, 9, 10, 4, 6, 6, 6, 8, 7, 7, 4, 1, 5, 0]}, "mean_frequency_cm-1": 339, "mean_frequency_by_element_cm-1": {"Y": 177, "Ni": 229, "Ru": 254, "O": 425}, "debye_temperature_of_the_mean_frequency_K": 650, "widest_gap_cm-1": 9, "branch_groups": [{"branches": 56, "range_cm-1": [0, 603], "kinetic_energy_percent": {"O": 58, "Y": 21, "Ni": 11, "Ru": 10}}, {"branches": 4, "range_cm-1": [612, 687], "kinetic_energy_percent": {"O": 94}}], "zero_point_energy_meV_per_atom": 63.0, "vibrational_free_energy_meV_per_atom": {"50 K": 63, "100 K": 62, "200 K": 53, "298 K": 37, "600 K": -50, "1000 K": -221}, "vibrational_entropy_J_per_K_mol_atoms": {"50 K": 0.9, "100 K": 4.3, "200 K": 12.3, "298 K": 19.4, "600 K": 34.6, "1000 K": 46.8}, "isochoric_heat_capacity_J_per_K_mol_atoms": {"50 K": 2.4, "100 K": 7.7, "200 K": 15.6, "298 K": 19.6, "600 K": 23.4, "1000 K": 24.3}, "isochoric_specific_heat_at_298_K_J_per_g_K": 0.452, "mean_on_site_force_constant_N_per_m": {"Y": 203, "Ni": 204, "Ru": 508, "O": 189}, "rms_displacement_along_one_axis_at_298_K_Å": {"Y": 0.069, "Ni": 0.064, "Ru": 0.055, "O": 0.077}, "rms_displacement_along_one_axis_at_0_K_Å": {"Y": 0.036, "Ni": 0.038, "Ru": 0.03, "O": 0.055}, "rms_displacement_by_axis_at_298_K_Å": {"Y": {"a": 0.071, "b": 0.062, "c": 0.071}, "Ni": {"a": 0.066, "b": 0.065, "c": 0.062}, "Ru": {"a": 0.057, "b": 0.052, "c": 0.056}, "O": {"a": 0.077, "b": 0.075, "c": 0.078}}}, "structure": {"cell": {"a": 5.251, "b": 5.737, "c": 9.182, "beta": 125.24}, "sites": [["Y", "4e", 0.2216, 0.0795, 0.7495], ["Ni", "2a", 0, 0, 0], ["Ru", "2d", 0.5, 0, 0.5], ["O", "4e", 0.1286, 0.1899, 0.443], ["O", "4e", 0.2591, 0.6949, 0.4392], ["O", "4e", 0.3779, 0.0429, 0.2562]], "relaxed_in": "r²SCAN+U (U = 2.4 eV on Ni)", "starting_structure": "a calculated one from the Materials Project"}, "ground_state": {"method": "r²SCAN+U", "program": "dft", "energy_above_hull_meV_per_atom": 12, "magnetic_order": "ferrimagnetic"}, "notes_on_the_results": {"notes": ["The zone's boundary is listed only where a wave doubles the cell. The softest mode there has 46% of its kinetic energy on Y, 22% on Ru, 21% on O and 11% on Ni, and moves the atoms mostly along a.", "The remaining notes are on the crystal's structure and ground state.", "The crystal has moments on Ru, which has no U, and in our tests on such compounds the gap in r²SCAN+U was typically a third of HSE06's.", "The ground state leaves out spin–orbit coupling, which is strong on Ru, and can change or remove the moments, and with them the order and any gap."]}, "run_times": {"this_property": ["r²SCAN+U single point, 145 runs (spin-polarised): from 45 s (20 atoms, 256 k-points) to 11 min (40 atoms, 128 k-points) on 16 vCPUs, summing to 10 h.", "PBEsol+U single point, 4 runs (20 atoms, spin-polarised): from 8 s (24 k-points, light settings) to 22 s (48 k-points) on 4 vCPUs (Intel Xeon), summing to 58 s.", "PBEsol+U single point (20 atoms, 180 k-points, spin-polarised): 38 s on 16 vCPUs (Intel Xeon).", "PBEsol+U search for the lowest filling of the orbitals, 2 runs (20 atoms, 12 k-points, spin-polarised, light settings): 10 to 77 s each on 4 vCPUs (Intel Xeon).", "PBEsol+U relaxation (20 atoms, 48 k-points, spin-polarised, 6 steps): 42 s on 16 vCPUs (Intel Xeon).", "PBEsol+U single point with band energies, 3 runs (20 atoms, 180 k-points, spin-polarised): from 25 s (bands at 47 k-points) to 39 s (bands at 101 k-points) on 16 vCPUs (Intel Xeon), summing to 91 s.", "PBEsol+U DFPT permittivity and Born charges with their ground state (20 atoms, 96 k-points, further k-points of its own for the field's response, spin-polarised): 2.6 min on 16 vCPUs (Intel Xeon).", "phonopy, phonon spectrum and thermal properties from given force constants (20 atoms): 6 s on 4 vCPUs (AMD EPYC).", "phonopy, phonon density of states from given force constants (20 atoms): 3 s on 4 vCPUs (AMD EPYC).", "phonopy, phonon dispersion from given force constants (20 atoms): 1 s on 4 vCPUs (AMD EPYC).", "Together these used 169 vCPU-hours."]}}